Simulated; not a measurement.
{"formula": "LaAs2", "space_group": "P2_1/c", "property": "band gap under pressure", "method": {"name": "r²SCAN+rVV10, from cells of slightly less and more volume with the shape and atoms relaxed, at 0 K", "program": "dft", "known_error": "In our tests of r²SCAN on nine mostly stiff crystals without moments, the gap's dE/d ln V was on average 1.0 eV from the measured one and its dE/dP 7 meV per GPa, though a soft crystal's error per GPa can be many times that."}, "caution": "Some of these results are doubtful; see the notes after them.", "structure": {"cell": {"a": 4.24, "b": 6.935, "c": 10.683, "beta": 106.6}, "sites": [["La", "4e", 0.0877, 0.1847, 0.361], ["As", "4e", 0.284, 0.6228, 0.4506], ["As", "4e", 0.4649, 0.15, 0.6704]], "relaxed_in": "r²SCAN+rVV10", "starting_structure": "a calculated one from the Materials Project"}, "values": {"gap_slope_with_pressure_meV_per_GPa": -20.3, "gap_slope_with_log_volume_eV": 1.38, "least_direct_gap_slope_with_log_volume_eV": 0.86, "hydrostatic_bulk_modulus_GPa": 68.0}, "ground_state": {"method": "r²SCAN+rVV10", "program": "dft", "energy_above_hull_meV_per_atom": 0, "band_gap_eV": 0.29, "magnetic_order": "none"}, "notes_on_the_results": {"notes": ["With 1% less and more volume (steps of 0.01 in ln V), and the shape and atoms relaxed, the pressure changes by +0.69 and −0.67 GPa, which is a bulk modulus of 68.0 GPa. Each 1% of volume changes a by 0.32%, b by 0.39% and c by 0.29%, and the angles too.", "The r²SCAN+rVV10 gap changes by −14 meV when squeezed and by +14 meV when stretched, so dE/d ln V is 1.38 eV and dE/dP is −20.3 meV per GPa.", "The least direct gap changes by −9 meV when squeezed and by +8 meV when stretched, so its dE/d ln V is 0.86 eV and its dE/dP is −12.6 meV per GPa.", "A slope of under 1 eV in the volume is within the method's error, so even its sign is unsure.", "The remaining notes are on the crystal's structure and ground state.", "In r²SCAN+rVV10, a gap as narrow as this crystal's is often half the real one, or less."]}, "run_times": {"this_property": ["r²SCAN+rVV10 relaxation in a fixed cell, 7 runs (12 atoms, 126 k-points): from 8 s (1 step) to 26 s (4 steps) on 16 vCPUs (AMD EPYC), summing to 2.1 min.", "r²SCAN+rVV10 single point with band energies, 3 runs (12 atoms, 72 k-points, bands at 158 k-points): 18 to 22 s each on 16 vCPUs (AMD EPYC), summing to 62 s.", "Together these used 51 vCPU-minutes."]}}